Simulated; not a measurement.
{"formula": "CdZn4Se4S", "space_group": "Imm2", "property": "Seebeck coefficient against doping and temperature", "of": {"carriers": "holes"}, "method": {"name": "Boltzmann equation at a constant relaxation time, on HSE06's bands with spin–orbit coupling, as our own script fitted them to its levels and r²SCAN's", "program": "The DFT code and BoltzTraP2 26.3.1", "known_error": "In our only tests with gaps over 1 eV in r²SCAN, on three oxides and TiCoSb, whose gaps reach 2.2 eV, it fell short of all 14 measured coefficients, typically by a third. Our checks add no k-points between the lines that a note describes, so a value can occasionally be off by several times what they show, above all where many bands cross near an edge, as in a supercell."}, "notes": ["Each mass is that of one parabolic band with as many holes and the same conductivity or Seebeck coefficient.", "The values without an axis are for grains of all orientations side by side.", "While one sign of carrier conducts, the coefficient depends on how the relaxation time changes with energy, and not on its length. The second set of values has scattering in proportion to the density of states, which in doped crystals missed measurements by more, nearly always falling short, and sometimes had the wrong sign.", "Doping only moves the Fermi level in the static crystal's bands, which is crude at 10²¹ per cm³. Phonon drag and polarons are left out, and whether the crystal can be so doped or so heated isn't calculated.", "The remaining notes are on the crystal's structure and ground state.", "The gap in r²SCAN is typically 20 to 30% too narrow, by our tests."], "caution": "Some of these results are doubtful; see the notes after them.", "structure": {"cell": {"a": 4.03, "b": 20.11, "c": 5.722}, "sites": [["Cd", "2a", 0, 0, 0], ["Zn", "4d", 0, 0.203, 0.0213], ["Zn", "4d", 0, 0.4007, 0.0198], ["Se", "4d", 0, 0.105, 0.2758], ["Se", "4d", 0, 0.3016, 0.2743], ["S", "2b", 0, 0.5, 0.2309]], "relaxed_in": "r²SCAN", "starting_structure": "a calculated one from the Materials Project"}, "values": {"net_doping_per_cm3": [1e+18, 1e+19, 1e+20, 1e+21], "seebeck_coefficient_microvolt_per_K": {"300 K": [494, 302, 138, 44], "600 K": [606, 409, 222, 87], "900 K": [672, 475, 283, 128]}, "seebeck_coefficient_with_scattering_by_density_of_states_microvolt_per_K": {"300 K": [400, 216, 84, 16], "600 K": [524, 328, 152, 37], "900 K": [590, 393, 205, 63]}, "seebeck_coefficient_by_axis_microvolt_per_K": {"a": {"300 K": [475, 286, 134, 41], "600 K": [598, 401, 217, 85], "900 K": [667, 470, 278, 127]}, "b": {"300 K": [519, 323, 143, 43], "600 K": [613, 416, 225, 85], "900 K": [675, 477, 284, 128]}, "c": {"300 K": [500, 307, 138, 47], "600 K": [610, 412, 225, 90], "900 K": [676, 479, 286, 129]}}, "conductivity_over_relaxation_time_1e18_per_ohm_m_s": {"300 K": [0.04, 0.4, 3.7, 30], "600 K": [0.036, 0.36, 3.4, 29], "900 K": [0.033, 0.33, 3.2, 28]}, "conductivity_over_relaxation_time_by_axis_1e18_per_ohm_m_s": {"a": {"300 K": [0.054, 0.51, 4.4, 33], "600 K": [0.043, 0.43, 4.1, 33], "900 K": [0.038, 0.38, 3.7, 32]}, "b": {"300 K": [0.028, 0.29, 3.0, 25], "600 K": [0.028, 0.28, 2.8, 24], "900 K": [0.027, 0.27, 2.6, 23]}, "c": {"300 K": [0.039, 0.39, 3.7, 31], "600 K": [0.036, 0.36, 3.5, 31], "900 K": [0.033, 0.33, 3.3, 30]}}, "fermi_level_below_the_valence_band_top_eV": {"300 K": [-0.07, -0.01, 0.07, 0.28], "600 K": [-0.22, -0.1, 0.04, 0.26], "900 K": [-0.39, -0.21, -0.02, 0.24]}, "conductivity_mass_in_electron_masses": {"300 K": [0.7, 0.71, 0.76, 0.95], "600 K": [0.79, 0.79, 0.82, 0.97], "900 K": [0.86, 0.86, 0.88, 1.0]}, "seebeck_mass_in_electron_masses": {"300 K": [1.0, 1.0, 1.2, 1.5], "600 K": [1.2, 1.2, 1.2, 1.5], "900 K": [1.3, 1.3, 1.4, 1.6]}, "highest_power_factor_over_relaxation_time_1e10_W_per_m_K2_s": {"300 K": 7.1, "600 K": 22, "900 K": 46}, "doping_at_that_power_factor_per_cm3": {"300 K": 1e+20, "600 K": 1e+21, "900 K": 1e+21}, "seebeck_coefficient_at_that_power_factor_microvolt_per_K": {"300 K": 115, "600 K": 87, "900 K": 128}, "with_a_coefficient_of_at_least_100_microvolt_per_K": {"highest_power_factor_over_relaxation_time_1e10_W_per_m_K2_s": {"600 K": 22}, "doping_at_that_power_factor_per_cm3": {"600 K": 7e+20}, "seebeck_coefficient_at_that_power_factor_microvolt_per_K": {"600 K": 101}}, "gap_of_these_bands_eV": 2.2}, "ground_state": {"method": "r²SCAN", "program": "dft", "energy_above_hull_meV_per_atom": 13, "magnetic_order": "none"}, "notes_on_the_results": {"notes": ["The bands are r²SCAN's, corrected by a fit to HSE06's own levels at 36 k-points. Near the edges the fit misses a point that is left out of it by about 3 meV, on average.", "The bands have a gap of 2.20 eV, against a gap of 1.66 eV in r²SCAN with spin–orbit coupling.", "Within 0.3 eV of their top, the valence bands have maxima at Γ (one valley), at Γ (one valley, 0.03 eV lower) and at the zone-boundary point k = (0, 1, 0) (one valley, 0.28 eV lower). Here k is in the reciprocal axes of the conventional cell. Valleys with a barrier of under 15 meV between them count as one. Where two bands cross, the interpolation can make the crossing look like a valley.", "The sums count the calculated bands' states within 1.2 eV of the band edges, with BoltzTraP2's limit on the Fermi function's argument (fd._FD_XMAX) set to 60. For the second set, our script finds the mean squared velocity at each energy in bins of 0.005 meV, on up to eight randomly shifted k-meshes.", "BoltzTraP2 interpolated the bands from 706 k-points that symmetry leaves distinct, and misses further points near the edges by about 1 meV. The crystal's lattice planes lie up to 10.1 Å apart, so each k-point near a band edge was put on a line of 16 across the zone, at right angles to those planes. As a check, the sums were repeated with lines of half as many, and with a Fourier series that is smoother from one line to the next, each time with other random shifts. That changes the given tables of Seebeck coefficients and conductivities by 2% or less, with a coefficient's size taken as at least 86 μV/K and at most 500.", "The highest power factor is sought among the dopings of 10¹⁷ to 10²¹ per cm³ that give the coefficient the carriers' own sign, and leave the Fermi level within 0.5 eV of the gap. At 600 and 900 K it is still rising at one of those limits. At 600 K its coefficient is under 100 μV/K in size, so the carriers' own conduction of heat would leave a poor thermoelectric."]}, "run_times": {"this_property": ["r²SCAN+SOC single point with band energies, 11 runs (10 atoms, 40 k-points): from 15 s (bands at 6 k-points) to 2.1 min (bands at 104 k-points) on 16 vCPUs, summing to 13 min.", "Gaussian-process model of a hybrid's correction to the bands, 3 runs: 2 s each on 4 vCPUs (Intel Xeon), summing to 6 s.", "HSE06+SOC single point with band energies, 2 runs (10 atoms, 15 k-points, light settings): 3.6 min (bands at 12 k-points) and 9.7 min (bands at 18 k-points) on 16 vCPUs (AMD EPYC).", "BoltzTraP2, band interpolation and Boltzmann transport, 3 runs (10 atoms, 14 bands): from 32 s (448 irreducible k-points) to 47 s (706 irreducible k-points) on 4 vCPUs (AMD EPYC), summing to 1.9 min.", "BoltzTraP2, band interpolation and search for valleys (10 atoms, 14 bands, 191 irreducible k-points): 11 s on 4 vCPUs (AMD EPYC).", "Together these used 7.1 vCPU-hours."]}}